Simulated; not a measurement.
{"formula": "Ti2MnRh2CuAl2", "space_group": "P-4m2", "property": "plasma frequency and Fermi velocity", "method": {"name": "r²SCAN", "program": "The DFT code and BoltzTraP2 26.3.1", "known_error": "In our tests on 28 metals, its plasma frequencies missed the measured ones by 13% in the median and were mostly too high, most of all in the magnets Fe and FeSn, at 1.7 and 2.6 times the measured."}, "notes": ["BoltzTraP2 interpolated the bands from 450 irreducible k-points. The sums over the Fermi surface are at 300 K, without spin–orbit coupling. The plasma frequency is Drude's, unscreened. All electrons are taken to have one mean free path λ, which isn't calculated. Correlations that make electrons heavier are left out."], "values": {"plasma_frequency_eV": 3.21, "rms_fermi_velocity_1e5_m_per_s": 4.16, "resistivity_times_mean_free_path_1e-16_ohm_m2": 20.8, "lowest_plasma_frequency_eV": 2.97, "highest_plasma_frequency_eV": 3.32, "resistivity_times_mean_free_path_along_best_axis_1e-16_ohm_m2": 20.1, "resistivity_times_mean_free_path_along_worst_axis_1e-16_ohm_m2": 22.2}, "structure": {"cell": {"a": 4.218, "c": 6.058}, "sites": [["Ti", "2g", 0, 0.5, 0.2383], ["Mn", "1a", 0, 0, 0], ["Rh", "1b", 0.5, 0.5, 0], ["Rh", "1d", 0, 0, 0.5], ["Cu", "1c", 0.5, 0.5, 0.5], ["Al", "2g", 0, 0.5, 0.7526]], "relaxed_in": "r²SCAN", "starting_structure": "a calculated one from the Open Quantum Materials Database"}, "ground_state": {"method": "r²SCAN", "program": "dft", "energy_above_hull_meV_per_atom": 0, "magnetic_order": "none"}, "notes_on_the_results": {"notes": ["The plasma frequency is 3.32 eV in the ab plane and 2.97 along c, with a root mean square of 3.21. On their own k-mesh, these sums have 0.31 states per eV and atom at the Fermi level.", "The resistivity times λ is 20.1 × 10⁻¹⁶ Ω m² in the ab plane and 22.2 along c, with a harmonic mean of 20.8."]}, "run_times": {"this_property": ["r²SCAN single point with band energies, 2 runs (8 atoms, 392 k-points): 20 s (bands at 75 k-points) and 23 s (bands at 189 k-points) on 4 vCPUs (AMD EPYC).", "r²SCAN single point with band energies, 3 runs (8 atoms, 392 k-points): from 12 s (bands at 320 k-points) to 15 s (bands at 450 k-points) on 16 vCPUs (AMD EPYC), summing to 41 s.", "BoltzTraP2, band interpolation and Boltzmann transport, 3 runs (8 atoms, 3 bands): from 3 s (75 irreducible k-points) to 3 s (450 irreducible k-points) on 4 vCPUs (AMD EPYC), summing to 9 s.", "Together these used 14 vCPU-minutes."]}}